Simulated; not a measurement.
{"formula": "Bi3As", "space_group": "R3m", "property": "electric field gradients and quadrupole couplings", "method": {"name": "r²SCAN+rVV10", "program": "dft", "known_error": "In our tests on 74 crystals, 83 quadrupole couplings of various elements lay typically 10% from the measured ones, and within 25% four times in five, though small ones can be far off."}, "notes": ["The gradients are for atoms at rest. Vzz is the tensor's principal value of largest size. A coupling is the size of eQVzz/h, for the isotope's tabulated quadrupole moment Q (Stone, IAEA, INDC(NDS)-0833, 2021, and for Bi arXiv:2503.19488). A site's number counts its element's sites in the structure's order. The gradients are calculated with harder PAW data than usual, which can change the gradients at elements other than Bi by about a tenth.", "Spin–orbit coupling is left out, which can move the gradients at and beside Bi. In our tests it moved some heavy elements' by next to nothing, and Bi's in Bi₂Se₃ by over half."], "caution": "Some of these results are doubtful; see the notes after them.", "structure": {"cell": {"a": 4.342, "c": 23.261}, "sites": [["Bi", "3a", 0, 0, 0], ["Bi", "3a", 0, 0, 0.2251], ["Bi", "3a", 0, 0, 0.4853], ["As", "3a", 0, 0, 0.7253]], "relaxed_in": "r²SCAN+rVV10", "starting_structure": "a guess, made by putting other elements into another crystal's structure, and relaxing or resizing it with learned potentials"}, "values": {"sites": {"Bi1": {"Vzz_1e21_V_per_m2": -13.8, "asymmetry": 0.0, "Vzz_axis": "along c", "isotope": "209Bi", "quadrupole_coupling_size_MHz": 141, "highest_NQR_line_MHz": 23.5}, "Bi2": {"Vzz_1e21_V_per_m2": -0.46, "asymmetry": 0.0, "Vzz_axis": "along c", "isotope": "209Bi", "quadrupole_coupling_size_MHz": 4.66, "highest_NQR_line_MHz": 0.776}, "Bi3": {"Vzz_1e21_V_per_m2": 1.19, "asymmetry": 0.0, "Vzz_axis": "along c", "isotope": "209Bi", "quadrupole_coupling_size_MHz": 12.2, "highest_NQR_line_MHz": 2.03}, "As": {"Vzz_1e21_V_per_m2": -5.11, "asymmetry": 0.0, "isotope": "75As", "quadrupole_coupling_size_MHz": 38.4, "highest_NQR_line_MHz": 19.2}}}, "ground_state": {"method": "r²SCAN+rVV10", "program": "dft", "energy_above_hull_meV_per_atom": 38, "magnetic_order": "none"}, "notes_on_the_results": {"notes": ["At Bi3, a coarser mesh of k-points changes the gradient by 9%.", "By Löwdin's projections, Bi1's p orbital along the axis of Vzz holds 1.00 electrons, and the two across it 0.91 each on average; Bi2's p orbital along the axis of Vzz holds 1.09 electrons, and the two across it 1.06 each on average; Bi3's p orbital along the axis of Vzz holds 1.00 electrons, and the two across it 0.97 each on average. These counts move charge from anions to cations, so they compare only between sites with like neighbours, and to about 0.03 electron. In our tests an imbalance of under 0.2 electron followed the gradient poorly.", "At As, a coarser mesh of k-points may change the gradient by up to a quarter, or by 0.04 × 10²¹ V/m² where it is small.", "The remaining notes are on the crystal's structure and ground state.", "Learned potentials relaxed some other structures of this formula and put them higher, and DFT didn't calculate them, so one may still be lower."]}, "run_times": {"this_property": ["r²SCAN+rVV10 single point with electric field gradients, 2 runs (4 atoms, 800 eV cutoff): 40 s (4,000 k-points) and 69 s (8,788 k-points) on 16 vCPUs (AMD EPYC).", "r²SCAN+rVV10 single point (4 atoms, 2,025 k-points): 42 s on 4 vCPUs (AMD EPYC).", "Together these used 32 vCPU-minutes."]}}